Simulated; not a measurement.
{"formula": "CaLaMg2Sn2", "space_group": "P-3m1", "property": "optical response and colour of a metal", "method": {"name": "r²SCAN", "program": "dft", "known_error": "In our tests on 21 metals, its reflectance near 633 nm missed the measured one by 4 percentage points in the median, but by 19 to 28 in copper, TiN and AuAl₂, and in an earlier test by 38 in VN."}, "notes": ["The spectrum is that of independent particles, without local fields or spin–orbit coupling. The free electrons' damping isn't calculated, but taken as 0.1 eV. The transitions between bands are smeared by 0.1 eV, and their lifetimes, which would smooth peaks and dips, are left out.", "A reflectance is a flat surface's at normal incidence, and the colour is that of its mirror reflection in daylight. They and ε are means over polarisations. The film is free-standing and has that mean ε, and the sunlight is AM1.5G. The sphere is far smaller than the wavelength, and a value for a range is a mean over photon energy.", "r²SCAN misplaces the f levels of La, so the transitions from or to them are unreliable.", "The lowest plasmon is taken as the first energy at which ε₁ rises through zero with an ε₂ under 2, or under 5 if that zero is sharp. The strongest peak of energy loss can lie far higher. Over 8 eV ε₁ often grazes zero, so the plasmon can be many eV wide, and another zero could have counted. Its energy hasn't been tested against measurement."], "structure": {"cell": {"a": 4.952, "c": 7.632}, "sites": [["Ca", "1a", 0, 0, 0], ["La", "1b", 0, 0, 0.5], ["Mg", "2d", "1/3", "2/3", 0.2103], ["Sn", "2d", "1/3", "2/3", 0.7594]], "relaxed_in": "r²SCAN", "starting_structure": "a calculated one from the Alexandria database"}, "values": {"unscreened_plasma_energy_of_free_electrons_eV": 3.25, "least_unscreened_plasma_energy_over_polarisations_eV": 1.45, "polarisation_of_plasmon_and_onset": "across c", "lowest_plasmon_eV": 12.21, "interband_onset_eV": null, "reflectance_percent": {"450 nm": 50, "550 nm": 48, "633 nm": 48, "650 nm": 48}, "permittivity_at_633_nm": {"ε1": 5.9, "ε2": 19}, "interband_ε2": {"0.5 eV": 10, "0.75 eV": 22, "1 eV": 18, "1.25 eV": 19, "1.5 eV": 20, "2 eV": 19, "3 eV": 15, "5 eV": 6.4}, "colour_CIELAB": {"L*": 75, "a*": 2, "b*": -2, "C*": 3}, "sunlight_absorbed_by_an_opaque_piece_percent": 50, "daylight_through_a_10_nm_film_percent": 26, "width_of_hyperbolic_range_eV": 0.21, "absorption_of_a_small_sphere_in_water_um2_per_um3": {"400 to 700 nm": 14, "700 to 1350 nm": 5.8}, "mean_interband_ε2_from_800_to_2500_nm": 19}, "ground_state": {"method": "r²SCAN", "program": "dft", "energy_above_hull_meV_per_atom": 43, "magnetic_order": "none"}, "notes_on_the_results": {"notes": ["The free electrons' plasma energy is 3.25 eV (3.8 across c and 1.5 along c). The plasmon is given for light polarised across c, where the crystal conducts best. That polarisation's ε₁ first rises through zero at 0.79 eV, but with an ε₂ of 19 that is too damped to count as a plasmon. The lowest zero that is sharp, or has little loss, is the plasmon at 12.21 eV.", "Up to 8 eV, the mean ε₂ of the transitions between bands has a local peak of 22 at 0.8 eV. For light polarised across c, the ε₂ of the transitions between bands is already over 1 at 0.3 eV, the lowest energy that is looked at, so no onset is given. A clear window, in which it stays under 1 just above the plasmon, is looked for only where the plasmon lies under 5 eV.", "At 633 nm, by axis, ε is 5.6 + 15i across c and 6.3 + 26i along c. Depending on the polarisation, it reflects 44% across c and 55% along c, a contrast of 11 points.", "The absorption of a small sphere of it in water has no strong, clear peak between 0.5 and 5 eV, but rises to 82 μm² per μm³ by 5 eV. The sphere's plasmon needs ε₁ near −3.5 and a small ε₂.", "From 0.34 eV to 0.55 eV the crystal is hyperbolic: ε₁ is negative for one polarisation and positive for another, and in both larger in size than ε₂. The loss matters least at 0.43 eV, where ε is −48 + 23i across c and 29 + 14i along c. Its lower end is set by the positive ε₁, and just beyond it ε is 17 + 18i along c. Its upper end is set by the negative ε₁, and just beyond it ε is −17 + 18i across c."]}, "run_times": {"this_property": ["r²SCAN single point with independent-particle optics (6 atoms, 450 k-points, 97 bands, k·p interpolation between the k-points): 69 s on 4 vCPUs (AMD EPYC)."]}}